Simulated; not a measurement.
{"layers_of": "SiH", "formula": "SiH", "series": "Only the coverage changes.", "face": "Cu(111)", "about": "Part of a network of reactions for the thermal atomic layer deposition of Cu on itself. The slab was cut from the crystal at rev-vdW-DF2's lattice (a = 3.608 Å), and is 6.2 Å thick, with its lowest 50% of atoms held. In rev-vdW-DF2's tests of this slab with Cl, CO and an adatom, a finer k-mesh than the energies' moved an energy of adsorption by up to 0.02 eV (1.4%), a wider cell (where the site was the same) by 0.03 eV (2.2%), and more held layers by 0.04 eV (3.0%), where the percentages are of those energies' mean size.", "method": "Plane-wave PAW DFT in our DFT code. rev-vdW-DF2 made the structures and vibrations, from starts that learned potentials proposed, and r²SCAN+rVV10, optB88-vdW and RPBE are single points on those structures. optB88-vdW is close kin to rev-vdW-DF2, so their agreement shows little. RPBE has no dispersion, so it binds large fragments too weakly, to the slab and to each other. A star marks what is adsorbed. Energies are electronic, with no zero-point energy unless they say so. PET-MAD ran with D3 dispersion. The slab is Cu64, with its lowest 32 atoms held, in a cell of 0.90 nm² by 22.5 Å, with a dipole correction. Its k-mesh is 2×2 shifted for structures and 4×4 shifted for energies, which are extrapolated from a Gaussian smearing of 0.2 eV. Each energy had a search for lower electronic states. rev-vdW-DF2's also tested for a magnet, and the other methods have spin only where it found one. Each layer is the lowest that was found with every copy whole and touching the slab, and with no atom of the slab over about 1.8 Å from its site. It has to repeat with the cell, so an order that doesn't fit is missed. Copies may not come within bonding distance, of about 1.25 single bonds, except by metal, Si or B atoms, or as bare P. Nothing here tests a layer against breaking up, or against a compound of the film.", "known_errors": ["Against 9 binding energies of H, O and small molecules on Ru, Rh and Ir, derived from measurements, the mean absolute error was 0.33 eV (29% of the mean size) in rev-vdW-DF2, 0.49 (43%) in r²SCAN+rVV10, 0.33 (29%) in optB88-vdW and 0.29 (25%) in RPBE. In rev-vdW-DF2, all of them were too strong. RPBE's error is mostly that of NH₃ and two alkanes, which it binds too weakly or not at all. In rev-vdW-DF2, 7 differences between them of over 0.2 eV (0.61 on average) were 25% off, and 100% had the right sign. So rev-vdW-DF2 missed our pass mark (0.2 eV and 25%, with differences under 50% off and 85% right in sign). Trends between faces are barely tested. No measured case had a halogen, a precursor or a large ligand, or was on Mo or a compound.", "Against the 7 densest layers seen in vacuum on Ru and Rh, the mean absolute error was 0.10 of a layer (17% of the mean size) in rev-vdW-DF2, 0.14 (23%) in r²SCAN+rVV10, 0.10 (17%) in optB88-vdW and 0.08 (14%) in RPBE. Ours end where one more molecule binds by under 30 kT, partly at assumed temperatures, and Cl's and Br's were 56% and 31% too dense in rev-vdW-DF2, though slow sticking may limit the measured ones. Against 2 measured falls of binding with coverage on Ru, the mean absolute error was 0.18 eV (41% of the mean size) in rev-vdW-DF2, 0.15 (34%) in r²SCAN+rVV10, 0.18 (40%) in optB88-vdW and 0.07 (16%) in RPBE. So rev-vdW-DF2 met our pass mark (20% in the layers, and 0.2 eV and 50% in the falls). No measured case was of a large ligand, or on Mo or a compound.", "For 42 random fragments and faces, a search twice as long from another seed differed by 0.010 eV a copy on average over 216 counts (4% of their mean change with coverage), and 0.24 at worst, where no atom of the slab had moved by over 0.8 Å. Where one had, it was 0.037 eV a copy on average over 69 counts (11% of their mean change with coverage), and 0.23 at worst.", "In 54 random cases with no spin in the narrower cells, VASP's r²SCAN+rVV10 gave the changes in a copy's mean energy with coverage within 0.011 eV of this program's on average (2.4% of their mean size), and 0.05 eV at worst."], "search": "At each count the learned potential PET-MAD began 80 to 96 relaxations, of ordered and random arrangements and of changes to the lowest. Another learned potential also ranked the lowest, with short anneals. DFT relaxed up to 5 of each count, and a lower one may exist.", "reaction": "SiH4(g) → SiH* + 1.5 H2(g)", "how_to_read": "A further copy's energy is the mean for those added since the row before. Structures have z from the clean slab's highest atom. Distances between copies leave out H. Only the last listed copy vibrates, with everything else still, and it needn't be a typical one.", "clean_face_in_rev-vdW-DF2": {"sides_Å": [[10.2, 0.0], [-5.1, 8.84]], "repeats_of_its_smallest_cell": 16, "work_function_eV": 5.02, "highest_atoms_Å": "Cu -0.03 1.49 -2.06; Cu -1.30 3.70 -2.06; Cu -2.58 5.91 -2.06; Cu -3.85 8.12 -2.06; Cu 2.52 1.49 -2.06; Cu 1.25 3.70 -2.06; Cu -0.03 5.91 -2.06; Cu -1.30 8.12 -2.06; Cu 5.08 1.49 -2.06; Cu 3.80 3.70 -2.06; Cu 2.52 5.91 -2.06; Cu 1.25 8.12 -2.06; Cu 7.63 1.49 -2.06; Cu 6.35 3.70 -2.06; Cu 5.07 5.91 -2.06; Cu 3.80 8.12 -2.06; Cu 1.24 0.75 0.00; Cu -0.03 2.96 0.00; Cu -1.31 5.17 0.00; Cu -2.58 7.38 0.00; Cu 3.80 0.75 0.00; Cu 2.52 2.96 0.00; Cu 1.24 5.17 0.00; Cu -0.03 7.38 0.00; Cu 6.35 0.75 0.00; Cu 5.07 2.96 0.00; Cu 3.80 5.17 0.00; Cu 2.52 7.38 0.00; Cu 8.90 0.75 0.00; Cu 7.62 2.96 0.00; Cu 6.35 5.17 0.00; Cu 5.07 7.38 0.00"}, "layers": [{"copies": 1, "per_nm²": 1.1, "each_further_copy_eV": {"rev-vdW-DF2": -0.07, "r²SCAN+rVV10": -0.2, "optB88-vdW": 0.03, "RPBE": 0.3, "range": "0.50 eV, 333% of their mean size (0.23 eV without RPBE)", "signs": "differ, but only by RPBE's"}, "in_rev-vdW-DF2": {"copies_by_their_bonds": {"Si to 3 Cu": 1}, "bonds_to_the_slab_Å": {"Si–Cu": "2.26 to 2.27"}, "mean_bader_charge_e": 0.27, "work_function_eV": 4.88, "largest_move_of_a_slab_atom_Å": 0.09, "the_last_copy's_wavenumbers_cm-1": "168 178 332 365 375 2086", "structure_Å": "Si 2.54 4.42 1.65; H 2.54 4.41 3.15"}}, {"copies": 4, "per_nm²": 4.4, "each_further_copy_eV": {"rev-vdW-DF2": -0.62, "r²SCAN+rVV10": -0.74, "optB88-vdW": -0.5, "RPBE": -0.31, "range": "0.43 eV, 79% of their mean size (0.24 eV without RPBE)", "signs": "agree"}, "mean_of_all_copies_eV": {"rev-vdW-DF2": -0.48, "r²SCAN+rVV10": -0.61, "optB88-vdW": -0.37, "RPBE": -0.16}, "in_rev-vdW-DF2": {"copies_by_their_bonds": {"Si to 3 Cu": 4}, "bonds_to_the_slab_Å": {"Si–Cu": "2.38 to 2.53"}, "to_the_nearest_other_copy_Å": "2.39 to 2.40", "contacts_of_bonding_length_between_copies": {"Si–Si": 4}, "mean_bader_charge_e": 0.08, "work_function_eV": 4.65, "largest_move_of_a_slab_atom_Å": 0.14, "the_last_copy's_wavenumbers_cm-1": "218 262 281 433 510 2084", "structure_Å": "Si 2.44 6.15 1.95; H 3.22 5.57 3.09; Si 2.44 8.60 1.96; H 3.24 9.21 3.08; Si 0.05 8.62 1.95; H -0.74 9.20 3.09; Si 0.05 6.16 1.96; H -0.75 5.56 3.08"}}, {"copies": 6, "per_nm²": 6.7, "each_further_copy_eV": {"rev-vdW-DF2": -0.53, "r²SCAN+rVV10": -0.63, "optB88-vdW": -0.45, "RPBE": -0.16, "range": "0.47 eV, 106% of their mean size (0.18 eV without RPBE)", "signs": "agree"}, "mean_of_all_copies_eV": {"rev-vdW-DF2": -0.5, "r²SCAN+rVV10": -0.61, "optB88-vdW": -0.39, "RPBE": -0.16}, "in_rev-vdW-DF2": {"copies_by_their_bonds": {"Si to 3 Cu": 6}, "bonds_to_the_slab_Å": {"Si–Cu": "2.40 to 2.63"}, "to_the_nearest_other_copy_Å": "2.37 to 2.40", "contacts_of_bonding_length_between_copies": {"Si–Si": 6}, "mean_bader_charge_e": 0.06, "work_function_eV": 4.7, "largest_move_of_a_slab_atom_Å": 0.11, "the_last_copy's_wavenumbers_cm-1": "224 258 283 446 546 2065", "structure_Å": "Si 7.60 0.10 2.08; H 7.18 1.11 3.11; Si -2.57 5.89 2.07; H -2.13 4.88 3.09; Si 3.93 -0.99 1.99; H 3.73 0.12 2.98; Si 5.28 6.22 2.03; H 4.43 5.44 2.99; Si -0.26 -0.26 2.02; H 0.60 0.52 2.98; Si 6.20 -1.86 1.99; H 6.39 -2.96 2.99"}}, {"copies": 8, "per_nm²": 8.9, "each_further_copy_eV": {"rev-vdW-DF2": -0.27, "r²SCAN+rVV10": -0.35, "optB88-vdW": -0.15, "RPBE": 0.19, "range": "0.54 eV, 225% of their mean size (0.20 eV without RPBE)", "signs": "differ, but only by RPBE's"}, "mean_of_all_copies_eV": {"rev-vdW-DF2": -0.44, "r²SCAN+rVV10": -0.55, "optB88-vdW": -0.33, "RPBE": -0.07}, "in_rev-vdW-DF2": {"copies_by_their_bonds": {"Si to 3 Cu": 6, "Si to 2 Cu": 2}, "bonds_to_the_slab_Å": {"Si–Cu": "2.37 to 2.88"}, "to_the_nearest_other_copy_Å": "2.36 to 2.39", "contacts_of_bonding_length_between_copies": {"Si–Si": 8}, "mean_bader_charge_e": 0.07, "work_function_eV": 4.63, "largest_move_of_a_slab_atom_Å": 0.16, "the_last_copy_is_bonded": "Si to 3 Cu", "the_last_copy's_wavenumbers_cm-1": "206 235 346 457 598 2008", "structure_Å": "Si 7.61 1.20 1.99; H 7.61 2.23 3.09; Si -1.86 6.08 2.13; H -2.81 5.54 3.15; Si 3.72 -0.42 2.07; H 3.07 0.33 3.20; Si 4.30 6.26 2.10; H 5.28 5.70 3.09; Si -0.65 -0.19 2.06; H 0.43 0.31 2.99; Si 2.46 4.75 2.03; H 2.78 3.48 2.77; Si 0.04 4.66 2.01; H -0.19 3.38 2.78; Si 6.08 -0.60 2.05; H 6.60 -1.68 2.96"}}, {"copies": 10, "per_nm²": 11.1, "each_further_copy_eV": {"rev-vdW-DF2": -0.07, "r²SCAN+rVV10": -0.15, "optB88-vdW": 0.1, "RPBE": 0.41, "range": "0.56 eV, 307% of their mean size (0.25 eV without RPBE)", "signs": "differ"}, "mean_of_all_copies_eV": {"rev-vdW-DF2": -0.37, "r²SCAN+rVV10": -0.47, "optB88-vdW": -0.25, "RPBE": 0.02}, "in_rev-vdW-DF2": {"copies_by_their_bonds": {"Si to 3 Cu": 10}, "bonds_to_the_slab_Å": {"Si–Cu": "2.33 to 2.73"}, "to_the_nearest_other_copy_Å": "2.36 to 2.48", "contacts_of_bonding_length_between_copies": {"Si–Si": 11}, "mean_bader_charge_e": 0.07, "work_function_eV": 4.65, "largest_move_of_a_slab_atom_Å": 0.4, "the_last_copy's_wavenumbers_cm-1": "203 252 272 461 500 2006", "structure_Å": "Si 0.24 8.60 2.01; H -0.44 8.69 3.34; Si 7.29 1.15 2.00; H 7.59 1.57 3.41; Si 6.06 4.02 2.07; H 6.80 3.83 3.37; Si 3.79 7.63 2.03; H 3.96 8.20 3.42; Si 2.64 1.53 2.12; H 2.73 0.73 3.38; Si 3.71 3.63 2.06; H 3.11 4.57 3.07; Si -4.23 6.45 1.93; H -3.34 7.06 2.98; Si -0.10 4.42 1.85; H -0.97 4.95 2.95; Si 0.35 2.10 2.10; H -0.33 1.55 3.32; Si 1.55 6.58 2.08; H 1.49 6.11 3.51"}}, {"copies": 12, "per_nm²": 13.3, "each_further_copy_eV": {"rev-vdW-DF2": 0.46, "r²SCAN+rVV10": 0.39, "optB88-vdW": 0.73, "RPBE": 0.92, "range": "0.53 eV, 85% of their mean size (0.34 eV without RPBE)", "signs": "agree"}, "mean_of_all_copies_eV": {"rev-vdW-DF2": -0.23, "r²SCAN+rVV10": -0.33, "optB88-vdW": -0.08, "RPBE": 0.17}, "in_rev-vdW-DF2": {"copies_by_their_bonds": {"Si to 3 Cu": 12}, "bonds_to_the_slab_Å": {"Si–Cu": "2.34 to 2.55"}, "to_the_nearest_other_copy_Å": "2.32 to 2.39", "contacts_of_bonding_length_between_copies": {"Si–Si": 13}, "mean_bader_charge_e": 0.07, "work_function_eV": 4.53, "largest_move_of_a_slab_atom_Å": 0.28, "the_last_copy's_wavenumbers_cm-1": "209 263 327 555 582 2082", "structure_Å": "Si 0.12 9.14 2.00; H -0.33 9.07 3.43; Si 7.30 1.48 1.99; H 7.56 1.88 3.42; Si 7.32 4.42 1.99; H 7.59 4.06 3.43; Si 5.26 5.63 1.99; H 4.82 5.69 3.43; Si 3.41 8.16 2.05; H 4.05 8.01 3.39; Si -1.68 6.59 2.04; H -1.08 6.70 3.42; Si 2.71 1.76 2.00; H 2.87 1.34 3.44; Si 2.72 4.15 1.99; H 2.95 4.58 3.41; Si -3.68 7.76 2.03; H -3.89 8.34 3.39; Si 0.24 4.10 2.06; H -0.20 4.58 3.41; Si 0.24 1.78 2.04; H -0.18 1.28 3.39; Si 1.39 7.01 2.05; H 1.17 6.41 3.41"}}, {"copies": 13, "per_nm²": 14.4, "each_further_copy_eV": {"rev-vdW-DF2": 0.87, "r²SCAN+rVV10": 0.98, "optB88-vdW": 1.08, "RPBE": 1.23, "range": "0.36 eV, 35% of their mean size (0.21 eV without RPBE)", "signs": "agree"}, "mean_of_all_copies_eV": {"rev-vdW-DF2": -0.15, "r²SCAN+rVV10": -0.23, "optB88-vdW": 0.01, "RPBE": 0.26}, "in_rev-vdW-DF2": {"copies_by_their_bonds": {"Si to 3 Cu": 12, "Si to 4 Cu": 1}, "bonds_to_the_slab_Å": {"Si–Cu": "2.21 to 2.74"}, "to_the_nearest_other_copy_Å": "2.31 to 2.40", "contacts_of_bonding_length_between_copies": {"Si–Si": 18}, "mean_bader_charge_e": 0.06, "work_function_eV": 4.52, "largest_move_of_a_slab_atom_Å": 0.4, "the_last_copy_is_bonded": "Si to 3 Cu", "the_last_copy's_wavenumbers_cm-1": "205 255 333 546 586 2079", "structure_Å": "Si 2.50 4.10 2.10; H 2.14 4.60 3.47; Si 4.90 4.12 2.10; H 5.24 4.63 3.47; Si -3.54 6.76 2.10; H -4.10 6.73 3.49; Si -0.30 5.88 2.25; H 0.27 5.87 3.64; Si 7.93 1.30 2.09; H 7.69 1.82 3.49; Si -2.47 4.59 2.24; H -2.75 4.09 3.63; Si -0.16 0.24 2.03; H 0.31 0.20 3.46; Si -1.55 7.93 2.08; H -1.20 8.40 3.46; Si 4.90 1.80 2.06; H 5.29 1.31 3.42; Si -0.37 3.54 1.76; H -0.02 2.88 3.07; Si 2.41 1.72 2.03; H 2.20 1.28 3.45; Si 1.59 8.07 2.06; H 1.01 8.01 3.44; Si 3.62 6.96 2.07; H 3.85 6.41 3.44"}}], "denser_layers": "With 14 copies DFT's relaxations left no such layer: a copy rose out of contact with the slab (2 starts); a copy broke up (1 start). So the last row is where the search ended, and a real layer may saturate before or after it.", "lower_structures": ["In rev-vdW-DF2, with 13 in the cell, a start in which a copy rose out of contact with the slab ended 0.65 eV a cell lower, so that layer is at best metastable."], "whether_the_methods_agree_on_further_copies": {"margin_eV": 0.05, "on_each_member's_sign": {"agree": 4, "disagree": 3}, "on_each_pair's_order": {"agree": 19, "disagree": 0, "too_close_to_tell": 2}}, "run_times": ["a search for a fragment's layers with the learned potential PET-MAD (104 atoms): 4,618 s on 16 vCPUs (Intel Xeon).", "anneals by molecular dynamics, and relaxations with a learned potential, and not DFT, 9 runs (66 to 96 atoms): 76 to 167 s each on one shared H100.", "relaxations with a learned potential, and not DFT, 9 runs (66 to 96 atoms): 1 to 3 s each on one shared H100.", "rev-vdW-DF2 relaxation of a slab in our DFT code, 35 runs (64 to 96 atoms): 30 to 823 s each on 16 vCPUs (AMD EPYC, Intel Xeon).", "rev-vdW-DF2 single point on a slab in our DFT code, with a search for lower electronic states, 9 runs (64 to 90 atoms): 61 to 1,135 s each on 16 vCPUs (AMD EPYC, Intel Xeon).", "r²SCAN+rVV10 single point on a slab in our DFT code, with a search for lower electronic states, 8 runs (64 to 90 atoms): 156 to 532 s each on 16 vCPUs (AMD EPYC, Intel Xeon).", "optB88-vdW single point on a slab in our DFT code, with a search for lower electronic states, 8 runs (64 to 90 atoms): 51 to 180 s each on 16 vCPUs (AMD EPYC, Intel Xeon).", "RPBE single point on a slab in our DFT code, with a search for lower electronic states, 8 runs (64 to 90 atoms): 38 to 163 s each on 16 vCPUs (AMD EPYC, Intel Xeon).", "rev-vdW-DF2 force constants of an adsorbate by finite differences in our DFT code, 7 runs (66 to 90 atoms): 166 to 559 s each on 16 vCPUs (AMD EPYC, Intel Xeon)."]}